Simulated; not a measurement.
{"material": "amorphous Al₀.₇Ga₀.₃O₁.₂₉N₀.₁₄ on 4H-SiC", "family": "amorphous insulators on GaN and silicon carbide", "design": {"channel": "4H-SiC", "host": "Al", "guest": "Ga", "share": 0.3, "nitrogen": 0.1}, "what": "one periodic stack of partly crystallised Al₀.₇Ga₀.₃O₁.₂₉N₀.₁₄ and 4H-SiC(0001), with two interfaces", "formula": "Al35Ga15C120H24N8O75Si120", "method": "Quenched from the melt with the learned potential PET-MAD, and partly relaxed in r²SCAN with the channel's inner planes held. The barriers use this stack's line-up, HSE06 edges for the channel, and dielectric-dependent PBE0 edges for the vibrating glass. The channel is two mirrored halves, whose backs are capped with hydrogen and face each other across a gap.", "check_against_measurements": {"summary": "Barriers for holes were compared with 18 photoemission values from three groups, mostly of simple oxides on GaN. A change of insulator within one group's values was 0.63 eV off, against 1.03 eV for predicting no change, but among the metal oxides alone it was hardly better than predicting no change. Barriers for electrons failed the same check (1.6 eV off, no better than no change), and oxynitrides, the interface's own dipole and the other properties are unchecked.", "properties": {"barrier for holes": {"bar": "missed, with an error in a change of 0.63 eV, where 0.5 was allowed and predicting no change gives 1.03", "least_change_taken_as_resolved": "0.65 eV"}}, "failed": {"barrier for electrons": "an error in a change of 1.63 eV, against a bar of 0.50 and 1.60 for predicting no change"}}, "known_limit": "Against 12 measured cases on GaN and SiC, ten of this method's conduction edges were within about 0.8 eV, as often high as low. MgO's was about 3 eV too low, and that of an oxide of Al and Ti 1.5 eV too high. So a change in the barrier for electrons between insulators was no better than predicting none.", "caveats": ["By our own rule, a cell is partly crystallised if its cations' strongest Bragg peak is over half a perfect crystal's. Glassy ones have 0.15 to 0.4 of it, and some lie between.", "The hybrid's gaps of these glasses can miss those of real films by about 2 eV either way. Silica's is 9.9 eV against a measured 8.9 (Afanas'ev and Stesmans, 2000), and MgO's barriers on GaN are 2.3 eV for holes and 0.1 for electrons, against a measured 1.2 and 2.8 (Supardan and colleagues, 2019)."], "against_photoemission": "This very pair wasn't compared. In the check's Al₂O₃ on 4H-SiC, the insulator's conduction edge over the channel's valence edge is 0.82 eV below one group's measured value, and the barrier for holes is 0.71 eV above one group's measured value. Nitrogen moves the valence edge, and this design may miss by another amount.", "quench_ps": 13.8, "partly_crystallised": true, "strongest_bragg_peak_of_the_cations": 0.502, "barriers_ev": {"electrons": 0.361, "holes": 2.012}, "r2scan_gap_at_one_k_point_ev": 2.239, "largest_force_left_ev_angstrom": 0.114, "structure_from_learned_potential": {"lattice_angstrom": [[9.228, 5.328, 0.0], [-9.228, 5.328, 0.0], [0.0, 0.0, 45.405]], "sites_fractional": [["Si", 0.9939, 0.494, 0.6046], ["Si", 0.1633, 0.8326, 0.6028], ["Si", 0.9939, 0.9935, 0.6045], ["Si", 0.1644, 0.3331, 0.6033], ["Si", 0.333, 0.6648, 0.6037], ["Si", 0.3332, 0.1631, 0.6052], ["Si", 0.4933, 0.4933, 0.6037], ["Si", 0.6637, 0.8344, 0.6039], ["Si", 0.4959, 0.9979, 0.6019], ["Si", 0.6621, 0.3298, 0.6024], ["Si", 0.8349, 0.6642, 0.604], ["Si", 0.8309, 0.1647, 0.6029], ["C", 0.1633, 0.6634, 0.5911], ["C", 0.3302, 0.9986, 0.5891], ["C", 0.1648, 0.1632, 0.5918], ["C", 0.3315, 0.4986, 0.5892], ["C", 0.4973, 0.8316, 0.5892], ["C", 0.4958, 0.3295, 0.5895], ["C", 0.6646, 0.6641, 0.5918], ["C", 0.8314, 0.9976, 0.5895], ["C", 0.6636, 0.1643, 0.589], ["C", 0.8304, 0.497, 0.5897], ["C", 0.997, 0.8308, 0.5891], ["C", 0.9982, 0.3319, 0.5892], ["Si", 0.166, 0.6657, 0.5486], ["Si", 0.3328, 0.0002, 0.5479], ["Si", 0.1662, 0.1658, 0.5489], ["Si", 0.3331, 0.4999, 0.548], ["Si", 0.4996, 0.8329, 0.5479], ["Si", 0.4989, 0.3323, 0.548], ["Si", 0.6666, 0.6662, 0.5489], ["Si", 0.8331, 0.9995, 0.5482], ["Si", 0.6663, 0.1663, 0.5478], ["Si", 0.8332, 0.4996, 0.5481], ["Si", 0.9993, 0.8331, 0.5479], ["Si", 0.9998, 0.3334, 0.5481], ["C", 0.1667, 0.5, 0.5343], ["C", 0.3333, 0.8333, 0.5343], ["C", 0.1667, 1.0, 0.5343], ["C", 0.3333, 0.3333, 0.5343], ["C", 0.5, 0.6667, 0.5343], ["C", 0.5, 0.1667, 0.5343], ["C", 0.6667, 0.5, 0.5343], ["C", 0.8333, 0.8333, 0.5343], ["C", 0.6667, 1.0, 0.5343], ["C", 0.8333, 0.3333, 0.5343], ["C", 0.0, 0.6667, 0.5343], ["C", 0.0, 0.1667, 0.5343], ["Si", 0.1667, 0.5, 0.4926], ["Si", 0.3333, 0.8333, 0.4926], ["Si", 0.1667, 1.0, 0.4926], ["Si", 0.3333, 0.3333, 0.4926], ["Si", 0.5, 0.6667, 0.4926], ["Si", 0.5, 0.1667, 0.4926], ["Si", 0.6667, 0.5, 0.4926], ["Si", 0.8333, 0.8333, 0.4926], ["Si", 0.6667, 1.0, 0.4926], ["Si", 0.8333, 0.3333, 0.4926], ["Si", 0.0, 0.6667, 0.4926], ["Si", 0.0, 0.1667, 0.4926], ["C", 0.1667, 0.6667, 0.4788], ["C", 0.3333, 0.0, 0.4788], ["C", 0.1667, 0.1667, 0.4788], ["C", 0.3333, 0.5, 0.4788], ["C", 0.5, 0.8333, 0.4788], ["C", 0.5, 0.3333, 0.4788], ["C", 0.6667, 0.6667, 0.4788], ["C", 0.8333, 0.0, 0.4788], ["C", 0.6667, 0.1667, 0.4788], ["C", 0.8333, 0.5, 0.4788], ["C", 0.0, 0.8333, 0.4788], ["C", 0.0, 0.3333, 0.4788], ["Si", 0.1667, 0.6667, 0.4372], ["Si", 0.3333, 0.0, 0.4372], ["Si", 0.1667, 0.1667, 0.4372], ["Si", 0.3333, 0.5, 0.4372], ["Si", 0.5, 0.8333, 0.4372], ["Si", 0.5, 0.3333, 0.4372], ["Si", 0.6667, 0.6667, 0.4372], ["Si", 0.8333, 0.0, 0.4372], ["Si", 0.6667, 0.1667, 0.4372], ["Si", 0.8333, 0.5, 0.4372], ["Si", 0.0, 0.8333, 0.4372], ["Si", 0.0, 0.3333, 0.4372], ["C", 1.0, 0.5, 0.4234], ["C", 0.1667, 0.8333, 0.4234], ["C", 0.0, 0.0, 0.4234], ["C", 0.1667, 0.3333, 0.4234], ["C", 0.3333, 0.6667, 0.4234], ["C", 0.3333, 0.1667, 0.4234], ["C", 0.5, 0.5, 0.4234], ["C", 0.6667, 0.8333, 0.4234], ["C", 0.5, 1.0, 0.4234], ["C", 0.6667, 0.3333, 0.4234], ["C", 0.8333, 0.6667, 0.4234], ["C", 0.8333, 0.1667, 0.4234], ["Si", 1.0, 0.5, 0.3817], ["Si", 0.1667, 0.8333, 0.3817], ["Si", 0.0, 0.0, 0.3817], ["Si", 0.1667, 0.3333, 0.3817], ["Si", 0.3333, 0.6667, 0.3817], ["Si", 0.3333, 0.1667, 0.3817], ["Si", 0.5, 0.5, 0.3817], ["Si", 0.6667, 0.8333, 0.3817], ["Si", 0.5, 1.0, 0.3817], ["Si", 0.6667, 0.3333, 0.3817], ["Si", 0.8333, 0.6667, 0.3817], ["Si", 0.8333, 0.1667, 0.3817], ["C", 0.1667, 0.6667, 0.3678], ["C", 0.3333, 0.0, 0.3678], ["C", 0.1667, 0.1667, 0.3678], ["C", 0.3333, 0.5, 0.3678], ["C", 0.5, 0.8333, 0.3678], ["C", 0.5, 0.3333, 0.3678], ["C", 0.6667, 0.6667, 0.3678], ["C", 0.8333, 0.0, 0.3678], ["C", 0.6667, 0.1667, 0.3678], ["C", 0.8333, 0.5, 0.3678], ["C", 0.0, 0.8333, 0.3678], ["C", 0.0, 0.3333, 0.3678], ["H", 0.1667, 0.6667, 0.3443], ["H", 0.3333, 0.0, 0.3443], ["H", 0.1667, 0.1667, 0.3443], ["H", 0.3333, 0.5, 0.3443], ["H", 0.5, 0.8333, 0.3443], ["H", 0.5, 0.3333, 0.3443], ["H", 0.6667, 0.6667, 0.3443], ["H", 0.8333, 0.0, 0.3443], ["H", 0.6667, 0.1667, 0.3443], ["H", 0.8333, 0.5, 0.3443], ["H", 0.0, 0.8333, 0.3443], ["H", 0.0, 0.3333, 0.3443], ["Si", 0.0008, 0.5006, 0.9976], ["Si", 0.171, 0.8421, 0.999], ["Si", 0.0078, 0.0046, 0.0005], ["Si", 0.1747, 0.3431, 0.9997], ["Si", 0.34, 0.6706, 0.9995], ["Si", 0.3437, 0.1752, 0.001], ["Si", 0.5053, 0.505, 0.0023], ["Si", 0.6716, 0.8454, 0.9987], ["Si", 0.5008, 0.0006, 0.9997], ["Si", 0.6736, 0.3446, 0.0], ["Si", 0.8441, 0.6745, 0.0007], ["Si", 0.8426, 0.1728, 0.9997], ["C", 0.1698, 0.6703, 0.0109], ["C", 0.3378, 0.0045, 0.0141], ["C", 0.1731, 0.174, 0.013], ["C", 0.3382, 0.5061, 0.0147], ["C", 0.5035, 0.8369, 0.0139], ["C", 0.5074, 0.3401, 0.0154], ["C", 0.6738, 0.6761, 0.0124], ["C", 0.8394, 0.0053, 0.0135], ["C", 0.671, 0.171, 0.0116], ["C", 0.8406, 0.5055, 0.0142], ["C", 0.007, 0.8402, 0.0149], ["C", 0.0059, 0.3394, 0.0134], ["Si", 0.1667, 0.667, 0.0544], ["Si", 0.3339, 0.0005, 0.0555], ["Si", 0.1676, 0.168, 0.0552], ["Si", 0.3336, 0.501, 0.0559], ["Si", 0.5005, 0.8337, 0.0555], ["Si", 0.5013, 0.3342, 0.0562], ["Si", 0.6681, 0.6689, 0.0551], ["Si", 0.834, 0.0005, 0.0554], ["Si", 0.6673, 0.1675, 0.0547], ["Si", 0.8349, 0.5007, 0.0555], ["Si", 0.0013, 0.8345, 0.0558], ["Si", 0.001, 0.3346, 0.0552], ["C", 0.1667, 0.5, 0.0692], ["C", 0.3333, 0.8333, 0.0692], ["C", 0.1667, 1.0, 0.0692], ["C", 0.3333, 0.3333, 0.0692], ["C", 0.5, 0.6667, 0.0692], ["C", 0.5, 0.1667, 0.0692], ["C", 0.6667, 0.5, 0.0692], ["C", 0.8333, 0.8333, 0.0692], ["C", 0.6667, 1.0, 0.0692], ["C", 0.8333, 0.3333, 0.0692], ["C", 0.0, 0.6667, 0.0692], ["C", 0.0, 0.1667, 0.0692], ["Si", 0.1667, 0.5, 0.1109], ["Si", 0.3333, 0.8333, 0.1109], ["Si", 0.1667, 1.0, 0.1109], ["Si", 0.3333, 0.3333, 0.1109], ["Si", 0.5, 0.6667, 0.1109], ["Si", 0.5, 0.1667, 0.1109], ["Si", 0.6667, 0.5, 0.1109], ["Si", 0.8333, 0.8333, 0.1109], ["Si", 0.6667, 1.0, 0.1109], ["Si", 0.8333, 0.3333, 0.1109], ["Si", 0.0, 0.6667, 0.1109], ["Si", 0.0, 0.1667, 0.1109], ["C", 0.1667, 0.6667, 0.1248], ["C", 0.3333, 0.0, 0.1248], ["C", 0.1667, 0.1667, 0.1248], ["C", 0.3333, 0.5, 0.1248], ["C", 0.5, 0.8333, 0.1248], ["C", 0.5, 0.3333, 0.1248], ["C", 0.6667, 0.6667, 0.1248], ["C", 0.8333, 0.0, 0.1248], ["C", 0.6667, 0.1667, 0.1248], ["C", 0.8333, 0.5, 0.1248], ["C", 0.0, 0.8333, 0.1248], ["C", 0.0, 0.3333, 0.1248], ["Si", 0.1667, 0.6667, 0.1664], ["Si", 0.3333, 0.0, 0.1664], ["Si", 0.1667, 0.1667, 0.1664], ["Si", 0.3333, 0.5, 0.1664], ["Si", 0.5, 0.8333, 0.1664], ["Si", 0.5, 0.3333, 0.1664], ["Si", 0.6667, 0.6667, 0.1664], ["Si", 0.8333, 0.0, 0.1664], ["Si", 0.6667, 0.1667, 0.1664], ["Si", 0.8333, 0.5, 0.1664], ["Si", 0.0, 0.8333, 0.1664], ["Si", 0.0, 0.3333, 0.1664], ["C", 1.0, 0.5, 0.1801], ["C", 0.1667, 0.8333, 0.1801], ["C", 0.0, 0.0, 0.1801], ["C", 0.1667, 0.3333, 0.1801], ["C", 0.3333, 0.6667, 0.1801], ["C", 0.3333, 0.1667, 0.1801], ["C", 0.5, 0.5, 0.1801], ["C", 0.6667, 0.8333, 0.1801], ["C", 0.5, 1.0, 0.1801], ["C", 0.6667, 0.3333, 0.1801], ["C", 0.8333, 0.6667, 0.1801], ["C", 0.8333, 0.1667, 0.1801], ["Si", 1.0, 0.5, 0.2218], ["Si", 0.1667, 0.8333, 0.2218], ["Si", 0.0, 0.0, 0.2218], ["Si", 0.1667, 0.3333, 0.2218], ["Si", 0.3333, 0.6667, 0.2218], ["Si", 0.3333, 0.1667, 0.2218], ["Si", 0.5, 0.5, 0.2218], ["Si", 0.6667, 0.8333, 0.2218], ["Si", 0.5, 1.0, 0.2218], ["Si", 0.6667, 0.3333, 0.2218], ["Si", 0.8333, 0.6667, 0.2218], ["Si", 0.8333, 0.1667, 0.2218], ["C", 0.1667, 0.6667, 0.2357], ["C", 0.3333, 0.0, 0.2357], ["C", 0.1667, 0.1667, 0.2357], ["C", 0.3333, 0.5, 0.2357], ["C", 0.5, 0.8333, 0.2357], ["C", 0.5, 0.3333, 0.2357], ["C", 0.6667, 0.6667, 0.2357], ["C", 0.8333, 0.0, 0.2357], ["C", 0.6667, 0.1667, 0.2357], ["C", 0.8333, 0.5, 0.2357], ["C", 0.0, 0.8333, 0.2357], ["C", 0.0, 0.3333, 0.2357], ["H", 0.1667, 0.6667, 0.2593], ["H", 0.3333, 0.0, 0.2593], ["H", 0.1667, 0.1667, 0.2593], ["H", 0.3333, 0.5, 0.2593], ["H", 0.5, 0.8333, 0.2593], ["H", 0.5, 0.3333, 0.2593], ["H", 0.6667, 0.6667, 0.2593], ["H", 0.8333, 0.0, 0.2593], ["H", 0.6667, 0.1667, 0.2593], ["H", 0.8333, 0.5, 0.2593], ["H", 0.0, 0.8333, 0.2593], ["H", 0.0, 0.3333, 0.2593], ["O", 0.6699, 0.5219, 0.9226], ["Ga", 0.8697, 0.1566, 0.8769], ["O", 0.6699, 0.4904, 0.6806], ["O", 0.6686, 0.881, 0.9625], ["O", 0.6361, 0.9905, 0.6829], ["O", 0.0056, 0.9945, 0.9642], ["O", 0.8505, 0.8535, 0.9223], ["O", 0.6955, 0.1184, 0.8893], ["Ga", 0.6765, 0.2937, 0.7159], ["O", 0.5059, 0.8514, 0.7379], ["O", 0.3612, 0.6687, 0.9627], ["O", 0.9742, 0.4763, 0.6408], ["Al", 0.7354, 0.1044, 0.8139], ["O", 0.1527, 0.9408, 0.6879], ["Ga", 0.6455, 0.6467, 0.6902], ["O", 0.8971, 0.5487, 0.8506], ["O", 0.2996, 0.951, 0.733], ["Al", 0.1566, 0.6412, 0.8001], ["O", 0.1627, 0.5642, 0.8328], ["Ga", 0.5724, 0.2803, 0.8329], ["Al", 0.1796, 0.5122, 0.8692], ["Ga", 0.6702, 0.1653, 0.6613], ["O", 0.3296, 0.4762, 0.8629], ["Ga", 0.169, 0.2875, 0.8379], ["N", 0.7698, 0.4179, 0.7471], ["Ga", 0.3098, 0.9532, 0.824], ["O", 0.1554, 0.6545, 0.8833], ["Al", 0.9623, 0.5855, 0.8878], ["Al", 0.8835, 0.355, 0.764], ["Al", 0.4724, 0.9731, 0.7152], ["O", 0.1826, 0.6622, 0.7308], ["Al", 0.6944, 0.6891, 0.9079], ["Al", 0.0188, 0.8521, 0.9381], ["O", 0.4033, 0.8786, 0.9119], ["O", 0.2093, 0.0065, 0.9162], ["Al", 0.2656, 0.3508, 0.8939], ["O", 0.4664, 0.4645, 0.6395], ["O", 0.8609, 0.6649, 0.6401], ["O", 0.592, 0.9618, 0.7939], ["O", 0.6962, 0.6637, 0.7306], ["O", 0.957, 0.168, 0.6867], ["Al", 0.33, 0.4949, 0.664], ["O", 0.8334, 0.8371, 0.6867], ["N", 0.0178, 0.3147, 0.8547], ["O", 0.1594, 0.0425, 0.7806], ["O", 0.6121, 0.4675, 0.8278], ["O", 0.6558, 0.8474, 0.6398], ["Al", 0.6773, 0.0104, 0.756], ["O", 0.3049, 0.506, 0.7363], ["O", 0.8171, 0.1856, 0.7805], ["Al", 0.0281, 0.8496, 0.785], ["O", 0.5033, 0.2243, 0.8704], ["O", 0.3713, 0.1871, 0.9657], ["Al", 0.3219, 0.3512, 0.7264], ["Al", 0.5187, 0.3585, 0.9422], ["O", 0.9692, 0.6875, 0.9175], ["O", 0.9974, 0.3369, 0.7371], ["Ga", 0.9425, 0.4178, 0.831], ["O", 0.972, 0.9668, 0.6405], ["O", 0.1581, 0.4608, 0.6834], ["O", 0.38, 0.375, 0.6894], ["Al", 0.8494, 0.5135, 0.6661], ["O", 0.162, 0.8106, 0.8012], ["Al", 0.4918, 0.8253, 0.9395], ["O", 0.8159, 0.3416, 0.6845], ["Al", 0.3066, 0.1089, 0.8842], ["N", 0.7495, 0.708, 0.8688], ["O", 0.4197, 0.1404, 0.8093], ["O", 0.8741, 0.6816, 0.9656], ["O", 0.6202, 0.1179, 0.7348], ["O", 0.4781, 0.9716, 0.9635], ["O", 0.3505, 0.1578, 0.6421], ["Al", 0.1308, 0.7943, 0.7147], ["O", 0.1799, 0.4446, 0.9091], ["O", 0.8811, 0.753, 0.8085], ["Ga", 0.8609, 0.0111, 0.9418], ["Al", 0.9991, 0.3228, 0.6619], ["Ga", 0.0228, 0.3379, 0.9394], ["Al", 0.1396, 0.4869, 0.7196], ["Al", 0.3216, 0.2124, 0.7889], ["O", 0.9791, 0.4772, 0.9605], ["O", 0.8328, 0.4128, 0.9059], ["O", 0.9755, 0.6683, 0.6893], ["O", 0.3517, 0.6655, 0.6397], ["O", 0.1488, 0.1849, 0.7275], ["O", 0.1866, 0.3723, 0.9634], ["Ga", 0.2234, 0.0676, 0.7394], ["Al", 0.3769, 0.5237, 0.9417], ["O", 0.6509, 0.3244, 0.6387], ["O", 0.7363, 0.2608, 0.8292], ["O", 0.3264, 0.6944, 0.7844], ["O", 0.3615, 0.8685, 0.6842], ["O", 0.793, 0.0228, 0.8417], ["Ga", 0.3562, 0.0237, 0.9414], ["Al", 0.791, 0.6275, 0.8373], ["O", 0.1727, 0.866, 0.9631], ["O", 0.8679, 0.1754, 0.9636], ["O", 0.161, 0.8502, 0.6387], ["O", 0.5215, 0.6865, 0.9202], ["Al", 0.9911, 0.8282, 0.6643], ["N", 0.311, 0.3471, 0.8105], ["Al", 0.8435, 0.849, 0.7283], ["O", 0.4857, 0.664, 0.6827], ["Al", 0.3101, 0.8311, 0.8782], ["O", 0.959, 0.1663, 0.914], ["O", 0.3821, 0.3766, 0.921], ["O", 0.3844, 0.2637, 0.7519], ["Al", 0.3074, 0.9799, 0.6622], ["O", 0.4849, 0.9953, 0.6384], ["O", 0.2102, 0.1965, 0.872], ["Al", 0.4922, 0.8246, 0.6635], ["Al", 0.971, 0.1609, 0.7251], ["Ga", 0.8207, 0.0029, 0.6647], ["O", 0.6808, 0.378, 0.9645], ["Ga", 0.7079, 0.8205, 0.845], ["Al", 0.8299, 0.5283, 0.9399], ["O", 0.2535, 0.9521, 0.8626], ["N", 0.8325, 0.1685, 0.6401], ["O", 0.1652, 0.351, 0.6392], ["O", 0.4911, 0.4905, 0.9667], ["Al", 0.4604, 0.5073, 0.8299], ["Al", 0.4679, 0.7941, 0.8105], ["Al", 0.4971, 0.3326, 0.6649], ["Ga", 0.8317, 0.6048, 0.7405], ["N", 0.5515, 0.6979, 0.822], ["Al", 0.3549, 0.6896, 0.7465], ["O", 0.3962, 0.8516, 0.8404], ["N", 0.8306, 0.9973, 0.7416], ["Al", 0.6499, 0.2476, 0.8972], ["N", 0.9873, 0.8011, 0.7442], ["O", 0.5207, 0.19, 0.6873], ["O", 0.5109, 0.2011, 0.9231], ["O", 0.9859, 0.4887, 0.7909]]}, "structure_after_r2scan": {"lattice_angstrom": [[9.228, 5.328, 0.0], [-9.228, 5.328, 0.0], [0.0, 0.0, 45.405]], "sites_fractional": [["Si", 0.9936, 0.4935, 0.6045], ["Si", 0.1621, 0.8314, 0.6027], ["Si", 0.993, 0.9928, 0.6043], ["Si", 0.1633, 0.3323, 0.6035], ["Si", 0.3321, 0.6632, 0.6037], ["Si", 0.3323, 0.1623, 0.6051], ["Si", 0.4922, 0.4922, 0.6037], ["Si", 0.6626, 0.833, 0.604], ["Si", 0.4942, 0.9963, 0.602], ["Si", 0.6615, 0.3296, 0.6024], ["Si", 0.8346, 0.6636, 0.6042], ["Si", 0.8299, 0.1636, 0.603], ["C", 0.1629, 0.6627, 0.5912], ["C", 0.3291, 0.9974, 0.5892], ["C", 0.1639, 0.1626, 0.5919], ["C", 0.3304, 0.4973, 0.5893], ["C", 0.4964, 0.8305, 0.5893], ["C", 0.4953, 0.329, 0.5895], ["C", 0.6639, 0.6632, 0.5921], ["C", 0.8303, 0.9967, 0.5896], ["C", 0.6625, 0.1635, 0.5892], ["C", 0.8299, 0.4966, 0.5898], ["C", 0.9962, 0.83, 0.5892], ["C", 0.9972, 0.331, 0.5894], ["Si", 0.1658, 0.6655, 0.5487], ["Si", 0.3325, 1.0, 0.5479], ["Si", 0.1663, 0.1657, 0.549], ["Si", 0.3328, 0.4996, 0.5481], ["Si", 0.4994, 0.8328, 0.548], ["Si", 0.4987, 0.3322, 0.5481], ["Si", 0.6663, 0.6661, 0.549], ["Si", 0.8329, 0.9993, 0.5482], ["Si", 0.666, 0.1661, 0.5479], ["Si", 0.833, 0.4995, 0.5482], ["Si", 0.9991, 0.8328, 0.548], ["Si", 0.9996, 0.3332, 0.5482], ["C", 0.1667, 0.5, 0.5343], ["C", 0.3333, 0.8333, 0.5343], ["C", 0.1667, 1.0, 0.5343], ["C", 0.3333, 0.3333, 0.5343], ["C", 0.5, 0.6667, 0.5343], ["C", 0.5, 0.1667, 0.5343], ["C", 0.6667, 0.5, 0.5343], ["C", 0.8333, 0.8333, 0.5343], ["C", 0.6667, 1.0, 0.5343], ["C", 0.8333, 0.3333, 0.5343], ["C", 0.0, 0.6667, 0.5343], ["C", 0.0, 0.1667, 0.5343], ["Si", 0.1667, 0.5, 0.4926], ["Si", 0.3333, 0.8333, 0.4926], ["Si", 0.1667, 1.0, 0.4926], ["Si", 0.3333, 0.3333, 0.4926], ["Si", 0.5, 0.6667, 0.4926], ["Si", 0.5, 0.1667, 0.4926], ["Si", 0.6667, 0.5, 0.4926], ["Si", 0.8333, 0.8333, 0.4926], ["Si", 0.6667, 1.0, 0.4926], ["Si", 0.8333, 0.3333, 0.4926], ["Si", 0.0, 0.6667, 0.4926], ["Si", 0.0, 0.1667, 0.4926], ["C", 0.1667, 0.6667, 0.4788], ["C", 0.3333, 0.0, 0.4788], ["C", 0.1667, 0.1667, 0.4788], ["C", 0.3333, 0.5, 0.4788], ["C", 0.5, 0.8333, 0.4788], ["C", 0.5, 0.3333, 0.4788], ["C", 0.6667, 0.6667, 0.4788], ["C", 0.8333, 0.0, 0.4788], ["C", 0.6667, 0.1667, 0.4788], ["C", 0.8333, 0.5, 0.4788], ["C", 0.0, 0.8333, 0.4788], ["C", 0.0, 0.3333, 0.4788], ["Si", 0.1667, 0.6667, 0.4372], ["Si", 0.3333, 0.0, 0.4372], ["Si", 0.1667, 0.1667, 0.4372], ["Si", 0.3333, 0.5, 0.4372], ["Si", 0.5, 0.8333, 0.4372], ["Si", 0.5, 0.3333, 0.4372], ["Si", 0.6667, 0.6667, 0.4372], ["Si", 0.8333, 0.0, 0.4372], ["Si", 0.6667, 0.1667, 0.4372], ["Si", 0.8333, 0.5, 0.4372], ["Si", 0.0, 0.8333, 0.4372], ["Si", 0.0, 0.3333, 0.4372], ["C", 1.0, 0.5, 0.4234], ["C", 0.1667, 0.8333, 0.4234], ["C", 0.0, 0.0, 0.4234], ["C", 0.1667, 0.3333, 0.4234], ["C", 0.3333, 0.6667, 0.4234], ["C", 0.3333, 0.1667, 0.4234], ["C", 0.5, 0.5, 0.4234], ["C", 0.6667, 0.8333, 0.4234], ["C", 0.5, 1.0, 0.4234], ["C", 0.6667, 0.3333, 0.4234], ["C", 0.8333, 0.6667, 0.4234], ["C", 0.8333, 0.1667, 0.4234], ["Si", 1.0, 0.5, 0.3817], ["Si", 0.1667, 0.8333, 0.3817], ["Si", 0.0, 0.0, 0.3817], ["Si", 0.1667, 0.3333, 0.3817], ["Si", 0.3333, 0.6667, 0.3817], ["Si", 0.3333, 0.1667, 0.3817], ["Si", 0.5, 0.5, 0.3817], ["Si", 0.6667, 0.8333, 0.3817], ["Si", 0.5, 1.0, 0.3817], ["Si", 0.6667, 0.3333, 0.3817], ["Si", 0.8333, 0.6667, 0.3817], ["Si", 0.8333, 0.1667, 0.3817], ["C", 0.1667, 0.6667, 0.3678], ["C", 0.3333, 0.0, 0.3678], ["C", 0.1667, 0.1667, 0.3678], ["C", 0.3333, 0.5, 0.3678], ["C", 0.5, 0.8333, 0.3678], ["C", 0.5, 0.3333, 0.3678], ["C", 0.6667, 0.6667, 0.3678], ["C", 0.8333, 0.0, 0.3678], ["C", 0.6667, 0.1667, 0.3678], ["C", 0.8333, 0.5, 0.3678], ["C", 0.0, 0.8333, 0.3678], ["C", 0.0, 0.3333, 0.3678], ["H", 0.1667, 0.6667, 0.3443], ["H", 0.3333, 0.0, 0.3443], ["H", 0.1667, 0.1667, 0.3443], ["H", 0.3333, 0.5, 0.3443], ["H", 0.5, 0.8333, 0.3443], ["H", 0.5, 0.3333, 0.3443], ["H", 0.6667, 0.6667, 0.3443], ["H", 0.8333, 0.0, 0.3443], ["H", 0.6667, 0.1667, 0.3443], ["H", 0.8333, 0.5, 0.3443], ["H", 0.0, 0.8333, 0.3443], ["H", 0.0, 0.3333, 0.3443], ["Si", 0.9971, 0.4972, 0.9977], ["Si", 0.1673, 0.8377, 0.9994], ["Si", 0.0043, 0.0008, 0.0004], ["Si", 0.1718, 0.3406, 0.9999], ["Si", 0.3375, 0.6679, 1.0], ["Si", 0.3408, 0.1717, 0.001], ["Si", 0.5024, 0.5015, 0.0026], ["Si", 0.6687, 0.8421, 0.9991], ["Si", 0.4983, 0.9977, 0.9998], ["Si", 0.6696, 0.3396, 0.9998], ["Si", 0.8399, 0.6704, 0.0007], ["Si", 0.8401, 0.1696, 0.9998], ["C", 0.1671, 0.667, 0.0111], ["C", 0.3351, 0.0014, 0.0141], ["C", 0.1706, 0.1711, 0.0127], ["C", 0.3359, 0.5034, 0.0149], ["C", 0.5012, 0.8347, 0.0141], ["C", 0.5046, 0.3366, 0.0154], ["C", 0.6707, 0.673, 0.0126], ["C", 0.837, 0.0024, 0.0137], ["C", 0.6687, 0.1682, 0.0116], ["C", 0.8365, 0.5016, 0.0141], ["C", 0.0034, 0.8364, 0.0148], ["C", 0.0032, 0.3367, 0.0136], ["Si", 0.1661, 0.6662, 0.0544], ["Si", 0.3334, 0.9999, 0.0554], ["Si", 0.1672, 0.1675, 0.055], ["Si", 0.3332, 0.5004, 0.0559], ["Si", 0.5001, 0.8333, 0.0555], ["Si", 0.501, 0.3336, 0.0561], ["Si", 0.6677, 0.6685, 0.055], ["Si", 0.8338, 1.0, 0.0553], ["Si", 0.6668, 0.1669, 0.0547], ["Si", 0.8341, 0.4999, 0.0553], ["Si", 0.0008, 0.8339, 0.0557], ["Si", 0.0005, 0.3342, 0.0552], ["C", 0.1667, 0.5, 0.0692], ["C", 0.3333, 0.8333, 0.0692], ["C", 0.1667, 1.0, 0.0692], ["C", 0.3333, 0.3333, 0.0692], ["C", 0.5, 0.6667, 0.0692], ["C", 0.5, 0.1667, 0.0692], ["C", 0.6667, 0.5, 0.0692], ["C", 0.8333, 0.8333, 0.0692], ["C", 0.6667, 1.0, 0.0692], ["C", 0.8333, 0.3333, 0.0692], ["C", 0.0, 0.6667, 0.0692], ["C", 0.0, 0.1667, 0.0692], ["Si", 0.1667, 0.5, 0.1109], ["Si", 0.3333, 0.8333, 0.1109], ["Si", 0.1667, 1.0, 0.1109], ["Si", 0.3333, 0.3333, 0.1109], ["Si", 0.5, 0.6667, 0.1109], ["Si", 0.5, 0.1667, 0.1109], ["Si", 0.6667, 0.5, 0.1109], ["Si", 0.8333, 0.8333, 0.1109], ["Si", 0.6667, 1.0, 0.1109], ["Si", 0.8333, 0.3333, 0.1109], ["Si", 0.0, 0.6667, 0.1109], ["Si", 0.0, 0.1667, 0.1109], ["C", 0.1667, 0.6667, 0.1248], ["C", 0.3333, 0.0, 0.1248], ["C", 0.1667, 0.1667, 0.1248], ["C", 0.3333, 0.5, 0.1248], ["C", 0.5, 0.8333, 0.1248], ["C", 0.5, 0.3333, 0.1248], ["C", 0.6667, 0.6667, 0.1248], ["C", 0.8333, 0.0, 0.1248], ["C", 0.6667, 0.1667, 0.1248], ["C", 0.8333, 0.5, 0.1248], ["C", 0.0, 0.8333, 0.1248], ["C", 0.0, 0.3333, 0.1248], ["Si", 0.1667, 0.6667, 0.1664], ["Si", 0.3333, 0.0, 0.1664], ["Si", 0.1667, 0.1667, 0.1664], ["Si", 0.3333, 0.5, 0.1664], ["Si", 0.5, 0.8333, 0.1664], ["Si", 0.5, 0.3333, 0.1664], ["Si", 0.6667, 0.6667, 0.1664], ["Si", 0.8333, 0.0, 0.1664], ["Si", 0.6667, 0.1667, 0.1664], ["Si", 0.8333, 0.5, 0.1664], ["Si", 0.0, 0.8333, 0.1664], ["Si", 0.0, 0.3333, 0.1664], ["C", 1.0, 0.5, 0.1801], ["C", 0.1667, 0.8333, 0.1801], ["C", 0.0, 0.0, 0.1801], ["C", 0.1667, 0.3333, 0.1801], ["C", 0.3333, 0.6667, 0.1801], ["C", 0.3333, 0.1667, 0.1801], ["C", 0.5, 0.5, 0.1801], ["C", 0.6667, 0.8333, 0.1801], ["C", 0.5, 1.0, 0.1801], ["C", 0.6667, 0.3333, 0.1801], ["C", 0.8333, 0.6667, 0.1801], ["C", 0.8333, 0.1667, 0.1801], ["Si", 1.0, 0.5, 0.2218], ["Si", 0.1667, 0.8333, 0.2218], ["Si", 0.0, 0.0, 0.2218], ["Si", 0.1667, 0.3333, 0.2218], ["Si", 0.3333, 0.6667, 0.2218], ["Si", 0.3333, 0.1667, 0.2218], ["Si", 0.5, 0.5, 0.2218], ["Si", 0.6667, 0.8333, 0.2218], ["Si", 0.5, 1.0, 0.2218], ["Si", 0.6667, 0.3333, 0.2218], ["Si", 0.8333, 0.6667, 0.2218], ["Si", 0.8333, 0.1667, 0.2218], ["C", 0.1667, 0.6667, 0.2357], ["C", 0.3333, 0.0, 0.2357], ["C", 0.1667, 0.1667, 0.2357], ["C", 0.3333, 0.5, 0.2357], ["C", 0.5, 0.8333, 0.2357], ["C", 0.5, 0.3333, 0.2357], ["C", 0.6667, 0.6667, 0.2357], ["C", 0.8333, 0.0, 0.2357], ["C", 0.6667, 0.1667, 0.2357], ["C", 0.8333, 0.5, 0.2357], ["C", 0.0, 0.8333, 0.2357], ["C", 0.0, 0.3333, 0.2357], ["H", 0.1667, 0.6667, 0.2593], ["H", 0.3333, 0.0, 0.2593], ["H", 0.1667, 0.1667, 0.2593], ["H", 0.3333, 0.5, 0.2593], ["H", 0.5, 0.8333, 0.2593], ["H", 0.5, 0.3333, 0.2593], ["H", 0.6667, 0.6667, 0.2593], ["H", 0.8333, 0.0, 0.2593], ["H", 0.6667, 0.1667, 0.2593], ["H", 0.8333, 0.5, 0.2593], ["H", 0.0, 0.8333, 0.2593], ["H", 0.0, 0.3333, 0.2593], ["O", 0.6618, 0.5125, 0.9227], ["Ga", 0.8647, 0.1536, 0.8772], ["O", 0.669, 0.4899, 0.6804], ["O", 0.6652, 0.8767, 0.9628], ["O", 0.6301, 0.9875, 0.6834], ["O", 0.9999, 0.9886, 0.9641], ["O", 0.8451, 0.8472, 0.922], ["O", 0.6904, 0.1149, 0.8901], ["Ga", 0.6787, 0.2903, 0.7158], ["O", 0.5071, 0.8489, 0.738], ["O", 0.3599, 0.6655, 0.9634], ["O", 0.9732, 0.4753, 0.6409], ["Al", 0.7363, 0.1012, 0.8138], ["O", 0.1513, 0.9365, 0.6875], ["Ga", 0.6454, 0.6464, 0.6903], ["O", 0.893, 0.5419, 0.8508], ["O", 0.3045, 0.9531, 0.7325], ["Al", 0.1563, 0.639, 0.8006], ["O", 0.1599, 0.5583, 0.8329], ["Ga", 0.575, 0.2801, 0.8316], ["Al", 0.1752, 0.508, 0.8694], ["Ga", 0.6682, 0.1628, 0.661], ["O", 0.3259, 0.4725, 0.8636], ["Ga", 0.1692, 0.2833, 0.8392], ["N", 0.7798, 0.4217, 0.7451], ["Ga", 0.3096, 0.9523, 0.8251], ["O", 0.1507, 0.6513, 0.8831], ["Al", 0.9565, 0.5799, 0.8879], ["Al", 0.8853, 0.3543, 0.7637], ["Al", 0.4766, 0.971, 0.7145], ["O", 0.1858, 0.661, 0.7307], ["Al", 0.6883, 0.6812, 0.908], ["Al", 0.0163, 0.8496, 0.937], ["O", 0.3983, 0.87, 0.9125], ["O", 0.1973, 0.9949, 0.9169], ["Al", 0.2609, 0.3478, 0.8945], ["O", 0.4645, 0.4621, 0.6396], ["O", 0.8625, 0.6644, 0.6404], ["O", 0.5941, 0.9571, 0.7941], ["O", 0.7052, 0.6626, 0.7297], ["O", 0.9553, 0.166, 0.6869], ["Al", 0.3288, 0.4919, 0.6639], ["O", 0.8343, 0.8377, 0.6866], ["N", 0.0152, 0.3103, 0.8551], ["O", 0.1581, 0.0394, 0.7814], ["O", 0.6131, 0.4666, 0.8265], ["O", 0.6544, 0.8473, 0.6401], ["Al", 0.6781, 0.0083, 0.7561], ["O", 0.3058, 0.5027, 0.7367], ["O", 0.8154, 0.1846, 0.7805], ["Al", 0.0274, 0.8463, 0.7853], ["O", 0.5109, 0.2331, 0.8691], ["O", 0.3696, 0.1808, 0.9657], ["Al", 0.322, 0.3471, 0.7265], ["Al", 0.5098, 0.3505, 0.9424], ["O", 0.9623, 0.6805, 0.9177], ["O", 0.0001, 0.3344, 0.7375], ["Ga", 0.9417, 0.4132, 0.8308], ["O", 0.9707, 0.9664, 0.6404], ["O", 0.1576, 0.4584, 0.6837], ["O", 0.3793, 0.3724, 0.6895], ["Al", 0.8457, 0.5096, 0.6657], ["O", 0.1607, 0.8081, 0.8026], ["Al", 0.4893, 0.8202, 0.94], ["O", 0.8171, 0.3389, 0.684], ["Al", 0.3185, 0.1139, 0.8874], ["N", 0.7442, 0.6995, 0.869], ["O", 0.4203, 0.1363, 0.8091], ["O", 0.8651, 0.6735, 0.9656], ["O", 0.621, 0.1156, 0.7349], ["O", 0.4752, 0.9684, 0.9637], ["O", 0.351, 0.1566, 0.6421], ["Al", 0.1407, 0.7972, 0.7145], ["O", 0.1712, 0.439, 0.9091], ["O", 0.8824, 0.7553, 0.8096], ["Ga", 0.8563, 0.0051, 0.9417], ["Al", 0.9962, 0.3219, 0.6623], ["Ga", 0.0172, 0.3326, 0.9395], ["Al", 0.141, 0.4847, 0.72], ["Al", 0.3202, 0.2084, 0.7893], ["O", 0.971, 0.4711, 0.9608], ["O", 0.8257, 0.4069, 0.9061], ["O", 0.9666, 0.6605, 0.6917], ["O", 0.3515, 0.6635, 0.6397], ["O", 0.1486, 0.181, 0.7272], ["O", 0.183, 0.372, 0.9636], ["Ga", 0.2192, 0.0612, 0.7401], ["Al", 0.3725, 0.5193, 0.9427], ["O", 0.6523, 0.326, 0.6388], ["O", 0.7366, 0.2566, 0.8292], ["O", 0.3257, 0.6926, 0.7846], ["O", 0.3568, 0.8635, 0.6843], ["O", 0.7907, 0.0188, 0.8421], ["Ga", 0.3439, 0.0097, 0.9423], ["Al", 0.7901, 0.6235, 0.8371], ["O", 0.1665, 0.8578, 0.9635], ["O", 0.8665, 0.1712, 0.9638], ["O", 0.1589, 0.8493, 0.6386], ["O", 0.5173, 0.6798, 0.9208], ["Al", 0.9898, 0.8294, 0.664], ["N", 0.3102, 0.341, 0.8116], ["Al", 0.8475, 0.8489, 0.7286], ["O", 0.4846, 0.6618, 0.683], ["Al", 0.3087, 0.8274, 0.8786], ["O", 0.9532, 0.1602, 0.914], ["O", 0.3735, 0.3715, 0.9222], ["O", 0.3824, 0.2594, 0.7522], ["Al", 0.3069, 0.9779, 0.6619], ["O", 0.4824, 0.9924, 0.6386], ["O", 0.2145, 0.1941, 0.8735], ["Al", 0.4901, 0.821, 0.6633], ["Al", 0.9715, 0.1587, 0.7251], ["Ga", 0.8217, 0.0023, 0.6643], ["O", 0.6713, 0.3649, 0.9638], ["Ga", 0.7073, 0.8157, 0.8451], ["Al", 0.8236, 0.5214, 0.9402], ["O", 0.266, 0.9594, 0.8643], ["N", 0.8303, 0.166, 0.6405], ["O", 0.1631, 0.3498, 0.6393], ["O", 0.4867, 0.4845, 0.9671], ["Al", 0.4595, 0.5026, 0.8303], ["Al", 0.4669, 0.7914, 0.8108], ["Al", 0.497, 0.3315, 0.6648], ["Ga", 0.85, 0.6071, 0.734], ["N", 0.5482, 0.6934, 0.8228], ["Al", 0.3568, 0.687, 0.7468], ["O", 0.3934, 0.8462, 0.8407], ["N", 0.8323, 0.9958, 0.7421], ["Al", 0.6435, 0.2449, 0.8965], ["N", 0.9966, 0.8056, 0.7439], ["O", 0.5224, 0.1895, 0.6871], ["O", 0.4844, 0.1871, 0.9195], ["O", 0.9857, 0.4866, 0.791]]}, "definitions": "The barrier for holes is the channel's valence edge less the insulator's, and that for electrons is the insulator's conduction edge less the channel's. By our own rule, the glass's valence edge passes over one filled level for every 20 anions, which in oxides usually puts it 0.2 to 0.7 eV under the highest, and with nitrogen can put it further. Its conduction edge passes over up to as many empty levels that are spread over fewer than ten atoms.", "run_times": ["r²SCAN and HSE06 on the channel's crystal (8 atoms): 8 s on 16 vCPUs (Intel Xeon).", "melt, quench and vibrations of the glass with PET-MAD, 6 runs (124 atoms): 2,344 to 2,467 s each on 4 vCPUs (AMD EPYC).", "r²SCAN relaxation of the glass in the DFT code, 6 runs (124 atoms): 138 to 359 s each on 16 vCPUs (AMD EPYC).", "levels of the glass in the DFT code, once with HSE06 and twice with dielectric-dependent PBE0, 6 runs (124 atoms): 211 to 644 s each on 16 vCPUs (AMD EPYC, Intel Xeon).", "melt and quench of the insulator on the channel with PET-MAD, 10 runs (301 atoms): 764 to 3,378 s each on 16 vCPUs (AMD EPYC, Intel Xeon).", "r²SCAN relaxation of the stack in the DFT code, 10 runs (397 atoms): 157 to 573 s each on 16 vCPUs (AMD EPYC, Intel Xeon)."]}